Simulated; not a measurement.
{"formula": "In3NpBr7", "space_group": "Cm", "property": "band gap", "method": {"name": "HSE06, without phonons or spin–orbit coupling", "program": "dft", "known_error": "We have no test on such magnets, and in our tests on four magnetic dioxides of actinides HSE06 missed the measured gap by 0.3 eV on average."}, "notes": ["The least direct gap is taken within one spin.", "Spin–orbit coupling, which is left out, splits a partly filled f shell, and may change this gap markedly.", "Coordinates of k are in the reciprocal axes of the conventional cell.", "The remaining notes are on the crystal's structure and ground state.", "A partly filled 5f shell has several states in r²SCAN, and a calculation can end in one that is up to 0.1 eV per atom above the lowest, with another gap and another ranking of the magnetic orders.", "The ground state's moments on neptunium are the spins alone, without the orbital moments that spin–orbit coupling brings. The real moments on neptunium, and their order, may be quite different, or they may vanish.", "r²SCAN puts the filled 5f levels of neptunium too high and the empty ones too low, so the real gap may be much wider than r²SCAN's, as it was by 1.5 to 2 eV in our tests of three dioxides.", "r²SCAN+rVV10 can choose the wrong magnetic order, or give one to a crystal that really has none."], "caution": "The crystal's structure or ground state is in some doubt; see the notes after the results.", "values": {"band_gap_eV": 1.05, "gap_type": "indirect", "valence_top_at": "Γ", "conduction_bottom_at": "zone-boundary point k = (0, 1, 0)", "least_direct_gap_eV": 1.13, "least_direct_gap_at": "Γ", "band_gap_with_spin_orbit_eV": null}, "structure": {"cell": {"a": 11.257, "b": 9.341, "c": 9.132, "beta": 128.99}, "sites": [["In", "2a", 0, 0, 0], ["In", "4b", 0.0013, 0.306, 0.4067], ["Np", "2a", 0.4275, 0, 0.8494], ["Br", "2a", 0.0909, 0, 0.4689], ["Br", "2a", 0.2521, 0, -0.0355], ["Br", "2a", 0.6572, 0, 0.8183], ["Br", "4b", 0.1167, 0.3126, 0.1604], ["Br", "4b", 0.3631, 0.2753, 0.6712]], "relaxed_in": "r²SCAN+rVV10", "starting_structure": "a calculated one from the Alexandria database"}, "ground_state": {"method": "r²SCAN+rVV10", "program": "dft", "energy_above_hull_meV_per_atom": 120, "band_gap_eV": 0.43, "band_gap_with_spin_orbit_eV": 0.39, "magnetic_order": "ferromagnetic", "kind_of_order_is_decided_in_this_method": false}, "notes_on_the_results": {"notes": ["Both edges belong to the majority spin.", "HSE06 with spin–orbit coupling isn't set up here for magnets. The change that the coupling makes in r²SCAN+rVV10 would leave a gap of 1.02 eV, but what it does to this partly filled shell there needn't hold in HSE06.", "The remaining notes are on the crystal's structure and ground state.", "The crystal's relaxation moved far from the starting structure.", "The magnetic order is undecided, since the states that were compared may fill their orbitals differently."]}, "run_times": {"this_property": ["HSE06 single point with band energies, 2 runs (11 atoms, 3×3×3 k-mesh, bands at 8 k-points, spin-polarised): 13 min each on 16 vCPUs.", "PBEsol+U single point, 2 runs (11 atoms, 9 k-points, spin-polarised): 16 s to 2.0 min each on 4 vCPUs (Intel Xeon).", "PBEsol+U search for the lowest filling of the orbitals (11 atoms, 9 k-points, spin-polarised, light settings): 2.5 min on 4 vCPUs (Intel Xeon).", "Together these used 7.2 vCPU-hours."]}}